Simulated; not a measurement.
{"formula": "BaSrZnIn", "space_group": "F-43m", "property": "relaxed structure and formation energy", "method": {"name": "r²SCAN", "program": "dft", "known_error": "On alloys and other crystals with few anions or none in our tests, it missed measured formation enthalpies by 0.05 eV per atom and volumes by 1.5% on average. Its competing phases and elements may have used any of our builds. Put on one zero, their energies agreed within 0.13 meV per atom in nine of ten, but about one magnetic run in fifty ended in another state."}, "notes": ["A learned potential took the relaxation's first steps, and DFT finished it. No distortion of lower symmetry was looked for, except any that an order of spins or orbitals brings, so the crystal may be unstable against one.", "The hull is built from a list of measured and predicted phases of these elements, in the same method. Most of those were relaxed by a learned potential and then loosely by DFT, which in a few left the potential's cell as it was.", "The states at the Fermi level are averaged over about 0.1 eV.", "Our list of phases has no other structure of this formula, so none was compared."], "structure": {"cell": {"a": 8.187}, "sites": [["Ba", "4a", 0, 0, 0], ["Sr", "4b", 0.5, 0.5, 0.5], ["Zn", "4c", 0.25, 0.25, 0.25], ["In", "4d", 0.75, 0.75, 0.75]], "relaxed_in": "r²SCAN", "before_relaxation": {"source": "a calculated one from the Alexandria database", "space_group": "F-43m", "cell": {"a": 8.222}, "sites": [["Ba", "4a", 0, 0, 0], ["Sr", "4b", 0.5, 0.5, 0.5], ["Zn", "4c", 0.25, 0.25, 0.25], ["In", "4d", 0.75, 0.75, 0.75]]}}, "values": {"formation_energy_eV_per_atom": -0.342, "energy_above_hull_meV_per_atom": 58, "cohesive_energy_eV_per_atom": 2.27, "band_gap_eV": 0.0, "states_at_fermi_level_per_eV_per_atom": 0.9, "unenhanced_sommerfeld_coefficient_mJ_per_K2_per_mol_of_atoms": 2.12, "density_g_per_cm3": 4.9, "volume_Å3_per_atom": 34.29, "magnetic_order": "none", "dimensions_of_bonding": 3, "is_polar": false, "nearest_neighbours_Å": {"Ba–In": 3.54, "Ba–Zn": 3.54, "Sr–Zn": 3.54}, "neighbours": {"Ba": "4 Zn at 3.54 Å, 4 In at 3.54 Å and 6 Sr at 4.09 Å", "Sr": "4 Zn at 3.54 Å, 4 In at 3.54 Å and 6 Ba at 4.09 Å", "Zn": "4 Sr at 3.54 Å and 4 Ba at 3.54 Å", "In": "4 Ba at 3.54 Å and 4 Sr at 3.54 Å"}, "lowest_mixture_of_other_formulas": [{"formula": "SrZn2", "space_group": "Imma", "share_of_atoms": 0.375, "formation_energy_eV_per_atom": -0.246, "structure_is_from": "the Materials Project"}, {"formula": "BaIn", "space_group": "Cmcm", "share_of_atoms": 0.338, "formation_energy_eV_per_atom": -0.579, "structure_is_from": "the Materials Project"}, {"formula": "Sr28In11", "space_group": "Imm2", "share_of_atoms": 0.174, "formation_energy_eV_per_atom": -0.388, "structure_is_from": "the Materials Project"}, {"formula": "Ba28In11", "space_group": "Imm2", "share_of_atoms": 0.113, "formation_energy_eV_per_atom": -0.395, "structure_is_by_analogy": true}], "energy_above_that_mixture_meV_per_atom": 58}, "notes_on_the_results": {"notes": ["The formation energy is relative to bcc Ba, fcc Sr (ferromagnetic in r²SCAN, unlike the real metal; the moments lower that metal by about 8 meV per Sr atom), hcp Zn and tetragonal In.", "No lower state came from starting with parallel or opposed spins. The first, coarse run had moments, which died in the relaxation."]}, "run_times": {"relaxation_and_ground_state": ["The learned potential PET-MAD, first guess at the structure, which DFT may not use (4 atoms): 15 s on 4 vCPUs (AMD EPYC).", "r²SCAN single point, 6 runs: from 4 s (4 atoms, 6×6×6 k-mesh, light settings) to 16 s (8 atoms, 108 k-points, spin-polarised, light settings) on 4 vCPUs (AMD EPYC), summing to 57 s.", "r²SCAN relaxation, 3 runs (4 atoms): from 13 s to 19 s (both of those: 7×7×7 k-mesh, spin-polarised, 3 steps) on 4 vCPUs (AMD EPYC), summing to 48 s.", "r²SCAN single point with band energies (4 atoms, 7×7×7 k-mesh, bands at 72 k-points): 17 s on 4 vCPUs (AMD EPYC).", "Together these used 9.1 vCPU-minutes."]}}